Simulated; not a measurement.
{"formula": "C10H12Cl4CoN2", "space_group": "P-1", "property": "refractive index and optical absorption", "method": {"name": "r²SCAN+rVV10 by independent particles, moved to HSE06's gap, without excitons, local fields, phonons or spin–orbit coupling", "program": "dft", "known_error": "We have no test on magnets, and in our tests on 54 other crystals with direct gaps over 1.2 eV, it missed the refractive index measured below the gap by 3% on average."}, "notes": ["In a magnet one shift for all transitions is crude, and those within an ion's own shell, which colour many such crystals, are missing.", "The onsets share the error of HSE06's gap. In our tests on 44 magnetic insulators of 3d metals, HSE06 missed the measured gap, mostly an edge of absorption, by 0.7 eV on average, and was usually too wide.", "The remaining notes are on the crystal's structure and ground state.", "Without a U, the gap in r²SCAN+rVV10 of a compound with moments on an open d shell can be several times too narrow.", "r²SCAN+rVV10 can choose the wrong magnetic order, or give one to a crystal that really has none."], "caution": "The crystal's structure or ground state is in some doubt; see the notes after the results.", "structure": {"cell": {"a": 7.504, "b": 7.89, "c": 12.146, "alpha": 89.58, "beta": 83.06, "gamma": 80.08}, "sites": [["N", "2i", 0.2047, 0.3372, 0.411], ["N", "2i", 0.2483, 0.7384, 0.9251], ["H", "2i", 0.0283, 0.5795, 0.663], ["H", "2i", 0.0734, 0.8911, 0.3727], ["H", "2i", 0.0925, 0.548, 0.924], ["H", "2i", 0.127, 0.9477, 0.1863], ["H", "2i", 0.1658, 0.2519, 0.1478], ["H", "2i", 0.1636, 0.1462, 0.8474], ["H", "2i", 0.2206, 0.7288, 0.5233], ["H", "2i", 0.2637, 0.0997, 0.6346], ["H", "2i", 0.2803, 0.3999, 0.3533], ["H", "2i", 0.3489, 0.6547, 0.9574], ["H", "2i", 0.4052, 0.9294, 0.9217], ["H", "2i", 0.4335, 0.2554, 0.4884], ["Co", "2i", 0.445, 0.6755, 0.2199], ["C", "2i", 0.0077, 0.1733, 0.5662], ["C", "2i", 0.0189, 0.0377, 0.1557], ["C", "2i", 0.026, 0.3454, 0.4041], ["C", "2i", 0.0421, 0.2064, 0.1343], ["C", "2i", 0.0765, 0.737, 0.5182], ["C", "2i", 0.096, 0.6819, 0.9064], ["C", "2i", 0.1422, 0.0155, 0.8627], ["C", "2i", 0.1925, 0.1674, 0.5706], ["C", "2i", 0.2763, 0.8993, 0.904], ["C", "2i", 0.2899, 0.2517, 0.4909], ["Cl", "2i", 0.1721, 0.6013, 0.1987], ["Cl", "2i", 0.3951, 0.3183, 0.9496], ["Cl", "2i", 0.4084, 0.9376, 0.3004], ["Cl", "2i", 0.417, 0.5318, 0.6744]], "relaxed_in": "r²SCAN+rVV10", "starting_structure": "a measured one from the Crystallography Open Database"}, "values": {"refractive_index_at_long_wavelengths": 1.68, "electronic_permittivity": 2.84, "refractive_index_at_589_nm": 1.71, "refractive_index_at_589_nm_by_polarisation": {"at 40° from c": 1.59, "at 34° from b": 1.76, "at 12° from a": 1.78}, "birefringence_at_long_wavelengths": 0.174, "birefringence_at_589_nm": 0.186, "abbe_number": 34, "onset_of_direct_absorption_at_1_per_μm_eV": 3.77, "onset_above_band_gap_eV": 0.12, "onset_of_direct_absorption_at_10_per_μm_eV": 5.7, "direct_absorption_at_589_nm_per_μm": 0, "efficiency_of_an_ideal_solar_cell_0.5_μm_thick_by_direct_absorption_percent": 0.3}, "ground_state": {"method": "r²SCAN+rVV10", "program": "dft", "energy_above_hull_meV_per_atom": 171, "magnetic_order": "ferromagnetic", "kind_of_order_is_decided_in_this_method": false}, "notes_on_the_results": {"notes": ["Every transition is moved up by 1.81 eV, which makes the least direct gap 3.68 eV, as in HSE06. The band gap in HSE06 is 3.65 eV, and without phonons nothing is absorbed between the two.", "The transition across r²SCAN+rVV10's least direct gap, at Γ, is forbidden or nearly so: its Kane energy 2|p|²/m is under 0.01 eV. The first transition at that point whose mean Kane energy is 1 eV or more lies 2.62 eV higher.", "Some polarisation reaches 1 per μm at 3.76 eV, and at 3.94 eV all of them do, a spread of 0.18 eV. The first polarisation lies at 21° from a and the last at 37° from a, 57° apart. In between, the strongest absorption falls back to 0.73 per μm, at 3.86 eV.", "Up to 11 eV, the mean ε₂, smoothed by 0.1 eV, has peaks of 0.24 at 4.2 eV, 0.23 at 5.0 eV, 3.5 at 7.5 eV and 2.5 at 8.3 eV.", "The remaining notes are on the crystal's structure and ground state.", "The magnetic order is undecided, since the lowest states are too close to rank with confidence."]}, "run_times": {"this_property": ["HSE06 single point with band energies (58 atoms, 12 k-points, bands at 6 k-points, spin-polarised): 96 s on 32 vCPUs (Intel Xeon).", "r²SCAN+rVV10 single point with independent-particle optics (58 atoms, 60 k-points, 30-point k-mesh for the optics, 278 bands, k·p interpolation between the k-points, spin-polarised): 87 s on 16 vCPUs (AMD EPYC).", "r²SCAN+rVV10 single point with independent-particle optics (58 atoms, 60 k-points, 1 k-point for the optics, 89 empty bands, spin-polarised): 2.3 min on 16 vCPUs (AMD EPYC).", "Together these used 1.8 vCPU-hours."]}}